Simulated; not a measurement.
{"formula": "Na2Ca2NpO6", "space_group": "C2/m", "property": "band gap", "method": {"name": "HSE06, without phonons or spin–orbit coupling", "program": "dft", "known_error": "We have no test on such magnets, and in our tests on four magnetic dioxides of actinides HSE06 missed the measured gap by 0.3 eV on average."}, "notes": ["The least direct gap is taken within one spin.", "Spin–orbit coupling, which is left out, splits a partly filled f shell, and may change this gap markedly.", "Coordinates of k are in the reciprocal axes of the conventional cell.", "The remaining notes are on the crystal's structure and ground state.", "A partly filled 5f shell has several states in r²SCAN, and a calculation can end in one that is up to 0.1 eV per atom above the lowest, with another gap and another ranking of the magnetic orders.", "The ground state's moments on neptunium are the spins alone, without the orbital moments that spin–orbit coupling brings. The real moments on neptunium, and their order, may be quite different, or they may vanish.", "r²SCAN puts the filled 5f levels of neptunium too high and the empty ones too low, so the real gap may be much wider than r²SCAN's, as it was by 1.5 to 2 eV in our tests of three dioxides.", "r²SCAN can choose the wrong magnetic order, or give one to a crystal that really has none."], "caution": "The crystal's structure or ground state is in some doubt; see the notes after the results.", "structure": {"cell": {"a": 5.977, "b": 10.048, "c": 5.806, "beta": 109.86}, "sites": [["Na", "4g", 0, 0.1703, 0], ["Ca", "4h", 0, 0.3375, 0.5], ["Np", "2c", 0, 0, 0.5], ["O", "4i", 0.2196, 0, 0.2962], ["O", "8j", 0.21, 0.1552, 0.7032]], "relaxed_in": "r²SCAN", "starting_structure": "a calculated one from the Alexandria database"}, "values": {"band_gap_eV": 4.2, "gap_type": "between opposite spins", "valence_top_at": "zone-boundary point k = (0, 1, 0.5)", "conduction_bottom_at": "zone-boundary point k = (0, 1, 0)", "least_direct_gap_eV": 4.29, "least_direct_gap_at": "zone-boundary point k = (0, 0, 0.5)", "band_gap_with_spin_orbit_eV": null}, "ground_state": {"method": "r²SCAN", "program": "dft", "energy_above_hull_meV_per_atom": 57, "band_gap_eV": 2.22, "band_gap_with_spin_orbit_eV": 1.91, "magnetic_order": "ferromagnetic", "kind_of_order_is_decided_in_this_method": false}, "notes_on_the_results": {"notes": ["The valence top is in the minority spin, and the conduction bottom in the other.", "HSE06 with spin–orbit coupling isn't set up here for magnets. The change that the coupling makes in r²SCAN would leave a gap of 3.90 eV, but what it does to this partly filled shell there needn't hold in HSE06.", "The remaining notes are on the crystal's structure and ground state.", "The magnetic order is undecided, since the lowest states are too close to rank with confidence."]}, "run_times": {"this_property": ["HSE06 single point with band energies, 2 runs (11 atoms, 36 k-points, bands at 4 k-points, spin-polarised): 47 to 53 s each on 16 vCPUs (AMD EPYC).", "PBEsol+U single point, 2 runs (11 atoms, 3×3×3 k-mesh, spin-polarised): 12 to 20 s each on 4 vCPUs (Intel Xeon).", "PBEsol+U search for the lowest filling of the orbitals (11 atoms, 3×3×3 k-mesh, spin-polarised, light settings): 1.8 min on 4 vCPUs (Intel Xeon).", "Together these used 36 vCPU-minutes."]}}